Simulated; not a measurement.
{"property": "capture of carriers at a defect's level", "host": "monoclinic HfO₂", "formula": "HfO2", "space_group": "P2_1/c", "defect": "an interstitial Ag", "symbol": "Ag_i", "level": "(+2/+1)", "series": ["Capture at the levels of Ag_i in monoclinic HfO₂", "Capture at the (+2/+1) level of Ag_i in monoclinic HfO₂, alone and with a neighbouring defect", "Capture at the (+2/+1) level of interstitials in monoclinic HfO₂", "Capture at the (+2/+1) level of interstitial Ag, in several hosts"], "method": "Every value is calculated by DFT, and not measured, in our plane-wave PAW DFT code. Each is under its method's name: the screened hybrid HSE06; DD-r²SCAN, which is r²SCAN with a share of 1/ε∞ = 0.22 of unscreened exact exchange; the middle-range hybrid HISS; or plain r²SCAN, whose gap is too narrow. The cell has 144 sites, on r²SCAN's lattice, with one mean-value k-point and smooth cutoffs centred on 510 eV (HSE06 and HISS) and 540 eV (DD-r²SCAN and r²SCAN). Each charge's start came from a search of many sites, shapes and spins in r²SCAN and HSE06. HSE06 relaxed those starts. To find two states that a downhill path joins, one charge's structure is then given the other charge and relaxed. Each method relaxed both states at those spins, and followed each along the line through the minima, with closed shells kept unpolarised. Lower electronic states were searched for at both minima's structures, and not at the other points. The points take a looser SCF tolerance than the default, which moved a test's energy by under 0.2 meV. Where the carrier leaves its orbital on the defect, the difference of the two curves is extended as a straight line. Levels have Kumagai and Oba's correction (Phys. Rev. B 89, 195205), and count from that method's own band edges. The ions beyond the cell are added, as a second vibration that a point charge displaces, to the relaxation energies, Huang–Rhys factors, light, barriers and cross-sections. Cross-sections follow Alkauskas, Yan and Van de Walle (Phys. Rev. B 90, 075202), on each method's anharmonic curves. All take HSE06's electron–phonon coupling with the bands within 26 meV of the edge, uncorrected for the cell's charge, and a point charge's Sommerfeld factor at HSE06's harmonic mean mass. That analysis is by our own code. There is no spin–orbit coupling, dispersion term, vibrational entropy or narrowing of the gap by vibrations.", "lab_check": {"result": "This kind missed most of the marks that were set before it was compared with measurements. Only its levels passed. The figures are HSE06's, mostly for Si, Ge and GaN, and no gate oxide or silicon nitride was checked.", "levels": "Passed in HSE06 and DD-r²SCAN, and missed in the other two. 55 of 57 were found, and missed by 0.13 eV on average (10% of the gap), and by up to 0.67. DD-r²SCAN's missed by 0.13, HISS's by 0.18 and r²SCAN's by 0.28. Differences within a host missed by 0.14 eV, which is 90% of their mean size, though those over 0.2 eV had the right sign in 93% of pairs. The only three in oxides (Ga₂O₃ and ZnO) were all about 0.4 eV too shallow (34 to 71% of their depth). HSE06's gaps of GaN and AlN are 8% too narrow, and the other hybrids' 5 to 16% too wide. Oxides' gaps may be further off.", "relaxation_energies": "Missed. 20 were too large by 0.17 eV on average (53% of the measured mean), as an offset and not a factor, and the other hybrids' were larger still. In GaN about 0.07 eV of that comes from how the measured ones are defined. Changes within a host were good to 28%, and those over 0.1 eV had the right sign in 96% of pairs. Ten phonon energies were 37% too low, largely as they leave out the ions beyond the cell.", "light": "Missed. All 16 energies were too low, by 0.45 eV on average (17%; DD-r²SCAN's missed by 12% and HISS's by 11%) and by up to 1.3 in ZnO, though changes over 0.2 eV within a host all had the right sign. Ten widths in GaN were within 11% on average, but their order was unreliable.", "cross_sections": "Missed badly. 30 of 44 got a value. The 16 that release under three times their relaxation energy were off by a median factor of 10, and by up to 10⁵. The other 14 were off by a median factor of about 6,000, and by up to 10¹⁰ or more, nearly all too low, as were all 7 at attractive centres.", "barriers": "Missed. The cross-sections' own had a value for only 11, which missed by 0.02 eV on average, or as much as their size. Of the 16 classical barriers on the curves, 8 were under 0.1 eV, and the rest were 0.12 to 2.3 eV. So a high barrier or a small cross-section here doesn't show that the real capture is slow."}, "known_error": "A random sample, of 69 levels of 25 defects, was repeated in HSE06 in a cell about twice as large, at one k-point. In gaps over 2 eV the levels moved by 0.3% of the gap on average, the relaxation energies by 1.5% of their mean and the barriers by 5% of theirs. In narrower gaps those were 1.3%, 7% and 27%, the last mostly in a few cases. Cross-sections typically moved under twofold, but at worst by over 10⁵ (in Ge). By the later, fuller set of those repeats, about one in nine distances between the minima, and one in seven Huang–Rhys factors, moved by 10% or more. Searching 26 crossings in all coordinates changed their barriers by about 20% of their mean, and lowered 5 by over 0.1 eV. In a small cell, VASP's HSE06 repeated 172 sums of the two relaxation energies to 0.3% of their mean in the wider gaps, and to 0.5% in the narrower. In one more it ended in another electronic state, and was 55% higher. A barrier that rests on an extended curve is rough. Searching 47 defects again, with three times the random moves, found a state that was over 0.1 eV lower at 5 of their 154 stable charges (3%), all in oxides.", "definitions": "Q is the mass-weighted distance along the straight line from the higher charge's minimum (x = 0) to the lower's (x = 1). A charge's relaxation energy is its energy at the other's structure above its own minimum. Its phonon energy is from the cell's curvature along Q about that minimum, and its Huang–Rhys factor counts the phonons in its relaxation. A barrier on the curves is the least classical energy at which the two states meet, with the carrier at its band's edge. Tunnelling or a crossing off the line can make a real activation energy far lower, and a repulsive centre's field adds to it. Marcus's is (released − λ)²/4λ, for the mean relaxation energy λ, where the two are within twofold. A capture is inverted if it releases more than the final charge's relaxation energy. Light's energies are vertical ones, between the level and that band's edge. They're given where they lie in the gap and both charges keep the carrier on the defect, and don't show that it glows. A width is at half height, for a Gaussian. It takes one vibration along the line for all those in the cell, and so is narrower than they would give wherever soft and stiff ones both take part. A cross-section is for direct capture by many phonons alone, into one final structure, and is the coefficient over √(3kT/m), with the density-of-states mass. It leaves out capture through excited or hydrogen-like states, other vibrations, Auger capture and light, so a real one can be far larger. The carrier is taken to be in its band, though many oxides trap holes by themselves. A host's atom between the sites, with an empty site beside it, has sometimes just swung aside by about 1 Å, with its bonds whole. A small v is a vacancy.", "notes_with_values_in_HSE06_unless_they_name_another_method": ["In this host HSE06 traps a hole with no defect, about 0.11 eV from its band's edge. So a defect binds one only by as much as its level is deeper than that.", "Some of these results are doubtful; see the notes after them."], "band_gap_eV": {"HSE06": 5.72, "DD-r²SCAN": 6.58, "HISS": 6.58, "r²SCAN": 4.59}, "level_above_valence_band_eV": {"HSE06": 1.51, "DD-r²SCAN": 1.94, "HISS": 2.0, "r²SCAN": 0.92}, "distance_between_the_minima_u½Å": {"HSE06": 8.5, "DD-r²SCAN": 8.45, "HISS": 8.39, "r²SCAN": 8.37}, "longest_move_of_an_atom_Å": {"HSE06": 0.73, "DD-r²SCAN": 0.72, "HISS": 0.72, "r²SCAN": 0.72}, "part_of_each_relaxation_energy_from_ions_beyond_the_cell_eV": 0.28, "states": [{"charge": 2, "net_spin_μB": 1, "structure_in_HSE06": "One Ag lies between the sites, with 6 O at 2.07 to 2.66 Å and 2 Hf at 2.59 Å.", "relaxation_is_a_rough_one_from_an_extended_curve_in": "r²SCAN", "relaxation_energy_eV": {"HSE06": 1.4, "DD-r²SCAN": 1.46, "HISS": 1.59, "r²SCAN": 1.21}, "phonon_energy_meV": {"HSE06": 13, "DD-r²SCAN": 14, "HISS": 14, "r²SCAN": 13}, "Huang_Rhys_factor": {"HSE06": 86.0, "DD-r²SCAN": 89.0, "HISS": 94.0, "r²SCAN": 77.0}}, {"charge": 1, "net_spin_μB": 0, "structure_in_HSE06": "One Ag lies between the sites, with 6 O at 2.13 to 2.65 Å and 3 Hf at 2.57 to 2.84 Å.", "relaxation_energy_eV": {"HSE06": 1.49, "DD-r²SCAN": 1.53, "HISS": 1.61, "r²SCAN": 1.37}, "phonon_energy_meV": {"HSE06": 15, "DD-r²SCAN": 16, "HISS": 16, "r²SCAN": 15}, "Huang_Rhys_factor": {"HSE06": 82.0, "DD-r²SCAN": 83.0, "HISS": 87.0, "r²SCAN": 75.0}}], "electron_capture": {"reaction": "Ag_i(+2) + e⁻ → Ag_i(+1)", "centre": "attractive", "energy_released_eV": {"HSE06": 4.21, "DD-r²SCAN": 4.64, "HISS": 4.58, "r²SCAN": 3.67}, "barrier_on_the_curves_eV": {"HSE06": "not found, as the level stops moving", "DD-r²SCAN": "not found, as the level stops moving", "HISS": "not found, as the level stops moving", "r²SCAN": "not found, as the level stops moving"}, "Marcus's_barrier_eV": {"HSE06": 1.33, "DD-r²SCAN": 1.65, "HISS": 1.38, "r²SCAN": 1.1}, "emitted_light_eV": {"HSE06": 2.72, "DD-r²SCAN": 3.11, "HISS": 2.97, "r²SCAN": 2.3}, "its_width_at_0_K_eV": {"HSE06": 0.4, "DD-r²SCAN": 0.41, "HISS": 0.41, "r²SCAN": 0.4}, "absorbed_light_that_frees_the_carrier_eV": {"HSE06": 5.61, "DD-r²SCAN": 6.1, "HISS": 6.17}, "no_cross_section": "The curves give none."}, "hole_capture": {"reaction": "Ag_i(+1) + h⁺ → Ag_i(+2)", "centre": "repulsive", "energy_released_eV": {"HSE06": 1.51, "DD-r²SCAN": 1.94, "HISS": 2.0, "r²SCAN": 0.92}, "barrier_rests_on_an_extended_curve_in": "r²SCAN", "barrier_on_the_curves_eV": {"HSE06": 0.0, "DD-r²SCAN": 0.1, "HISS": 0.06, "r²SCAN": 0.03}, "Marcus's_barrier_eV": {"HSE06": 0.0, "DD-r²SCAN": 0.03, "HISS": 0.02, "r²SCAN": 0.03}, "emitted_light_eV": {"HSE06": 0.11, "DD-r²SCAN": 0.48, "HISS": 0.41}, "absorbed_light_that_frees_the_carrier_eV": {"HSE06": 3.0, "DD-r²SCAN": 3.47, "HISS": 3.61, "r²SCAN": 2.28}, "direct_multiphonon_cross_section_at_300_K_cm²": {"HSE06": 2.1e-17, "DD-r²SCAN": 2.1e-18, "HISS": 4.5e-18, "r²SCAN": 8.3e-18}, "its_range_among_the_hybrids_in_decades": 1.0, "in_HSE06": {"coupling_eV_per_u½Å": 0.0071, "coupling_taken_at": "Ag_i(+2)", "Sommerfeld_factor_at_300_K": 0.0014, "coefficient_at_300_K_cm³_per_s": 1.4e-10, "cross_section_cm²": {"150 K": 3e-18, "450 K": 4.7e-17}, "its_activation_energy_near_300_K_eV": 0.06}}, "agreement_between_methods": {"the_level_lies": {"in the gap's lower half": "HSE06, DD-r²SCAN, HISS and r²SCAN"}, "the_electron's_capture_is": {"inverted": "HSE06, DD-r²SCAN, HISS and r²SCAN"}, "the_hole's_capture_is": {"inverted": "HSE06, DD-r²SCAN and HISS", "not inverted": "r²SCAN"}, "range_of_λ_among_the_hybrids_as_percent_of_its_mean": 11}, "atoms_in_HSE06": {"orbital_that_takes_the_carrier": "By Löwdin's projections at x = 0.43 and one k-point, which can make like atoms differ, it has 36% on Ag1 (mostly d), 14% on O4 (mostly p), 14% on O2 (mostly p), 14% on O3 (mostly p) and 12% on O1 (mostly p), and 1% on the half of the atoms that is furthest from the defect.", "bonds_and_near_distances_that_change_most_Å_from_+2_to_+1": ["Hf3–Ag1 3.307 → 2.842", "O5–Ag1 2.657 → 2.204", "O1–Ag1 2.066 → 2.413", "O3–Ag1 2.069 → 2.388", "O5–Hf3 2.310 → 2.426", "Hf2–O3 2.229 → 2.134"], "columns": "atom | place at x = 0, in Å from the defect's middle | move to x = 1, in Å | moments at x = 0 and 1, in μB | Bader charges likewise", "nearest_atoms": ["Ag1 | 0.00 0.00 0.00 | -0.51 -0.26 -0.45 | 0.40 0.00 | 0.84 0.52", "O1 | -0.05 -0.94 1.84 | 0.07 0.05 -0.02 | 0.14 0.00 | -1.27 -1.36", "O2 | 0.05 0.94 -1.84 | 0.07 0.16 -0.12 | 0.14 0.00 | -1.27 -1.31", "O3 | -0.56 1.78 0.90 | 0.04 -0.03 -0.04 | 0.15 0.00 | -1.26 -1.34", "O4 | 0.56 -1.78 -0.90 | 0.12 -0.17 -0.07 | 0.15 0.00 | -1.26 -1.32", "Hf1 | 1.93 -0.22 -1.72 | -0.07 0.03 0.09 | -0.01 0.00 | 2.71 2.72", "Hf2 | -1.93 0.22 1.72 | 0.14 0.04 0.00 | -0.01 0.00 | 2.71 2.71", "O5 | -2.34 -1.25 0.16 | -0.04 0.01 0.01 | 0.00 0.00 | -1.41 -1.37", "O6 | 2.34 1.25 -0.16 | 0.00 0.01 0.02 | 0.00 0.00 | -1.41 -1.41", "Hf3 | -1.26 -2.85 -1.10 | 0.04 -0.07 -0.03 | 0.00 0.00 | 2.77 2.73"]}, "curves_in_HSE06": {"columns": "x | Q in u½Å | the cell's energy in eV above its own minimum, of Ag_i(+2) | of Ag_i(+1). Brackets mark a point that the curve leaves out, as one charge's electrons are changing their state there or before it, and a dash one that wasn't obtained.", "points": ["-1.16 | -9.82 | 2.596 | 3.857", "-0.86 | -7.28 | 1.400 | 2.838", "-0.58 | -4.95 | 0.621 | 2.188", "-0.31 | -2.64 | 0.165 | 1.701", "0.00 | 0.00 | 0.000 | 1.204", "0.14 | 1.21 | 0.030 | 0.971", "0.29 | 2.43 | 0.116 | 0.738", "0.43 | 3.64 | 0.249 | 0.513", "0.57 | 4.86 | 0.422 | 0.311", "0.71 | 6.07 | 0.629 | 0.148", "0.86 | 7.28 | 0.862 | 0.039", "1.00 | 8.50 | 1.112 | 0.000", "1.27 | 10.82 | 1.633 | 0.169", "1.51 | 12.79 | (2.203) | 0.628", "1.73 | 14.74 | – | 1.434", "1.95 | 16.61 | – | 2.658"]}, "repeats": {"HSE06_in_96_sites_at_one_k_point": {"level_above_valence_band_eV": 1.57, "distance_u½Å": 8.28, "relaxation_energies_eV": [1.43, 1.47], "barriers_eV": {"electron": "not found, as the level stops moving", "hole": 0.01}, "sum_of_that_cell's_own_two_relaxation_energies_at_those_structures_eV": {"HSE06 in our DFT code": 2.246, "HSE06 in VASP 6.6.1, at 600 eV": 2.25, "the RPA on HSE06's orbitals, in our DFT code, for which one k-point is rough, above all in a narrow gap": 2.194}}, "HSE06_in_288_sites_at_one_k_point": {"level_above_valence_band_eV": 1.53, "distance_u½Å": 8.5, "relaxation_energies_eV": [1.4, 1.48], "barriers_eV": {"electron": "not found, as the level stops moving", "hole": 0.01}, "cross_sections_at_300_K_cm²": {"hole": 1.5e-17}}, "hole's_barrier_in_HSE06_by_a_search_in_all_coordinates_eV": "0.00, by extrapolation"}, "host_crystal": {"primitive_cell_Å": ["5.1136 0.0000 -0.0068", "0.0000 5.1816 0.0000", "-0.8647 0.0000 5.2237"], "supercell_matrix": [[-1, 2, -1], [1, 2, 1], [2, -1, -1]], "nearest_image_Å": 12.4, "means_over_directions_in_r²SCAN": {"optical_permittivity": 4.55, "static_permittivity": 17.6, "mean_longitudinal_optical_phonon_meV": 83}, "masses_of_one_band_and_valley_in_HSE06": {"electron": {"density_of_states": 1.6, "harmonic_mean": 1.3}, "hole": {"density_of_states": 3.1, "harmonic_mean": 2.7}}}, "notes_on_the_results": {"notes_with_values_in_HSE06_unless_they_name_another_method": ["In HSE06, DD-r²SCAN, HISS and r²SCAN the level stops moving along the line before it reaches the conduction band. An excited state, which an extended curve may follow, or other motions could still take it there, so this doesn't show that electrons are captured slowly.", "In HSE06, DD-r²SCAN, HISS and r²SCAN an atom moves by over 0.6 Å, so one straight vibration describes the change only roughly."]}, "run_times": ["HSE06 relaxation and search for lower electronic states in our DFT code, 3 runs (145 atoms): 28 to 31 s each on one H100.", "HSE06 in our DFT code: both charges' relaxations, the points of both curves, and the searches for lower electronic states, 3 runs (97 to 289 atoms): 145 to 898 s each on one H100.", "HSE06 relaxation of the perfect supercell, and band edges in the primitive cell, in our DFT code, 3 runs (96 to 288 atoms): 12 to 42 s each on one H200.", "HSE06 electron–phonon couplings with the band edges in our DFT code, 2 runs (145 to 289 atoms): 153 to 703 s each on one H100.", "DD-r²SCAN in our DFT code: both charges' relaxations, the points of both curves, and the searches for lower electronic states (145 atoms): 306 s on one H100.", "DD-r²SCAN relaxation of the perfect supercell, and band edges in the primitive cell, in our DFT code (144 atoms): 17 s on one H200.", "HISS in our DFT code: both charges' relaxations, the points of both curves, and the searches for lower electronic states (145 atoms): 299 s on one H100.", "HISS relaxation of the perfect supercell, and band edges in the primitive cell, in our DFT code (144 atoms): 49 s on one H200.", "r²SCAN in our DFT code: both charges' relaxations, the points of both curves, and the searches for lower electronic states (145 atoms): 1,692 s on 32 vCPUs (AMD EPYC 9755).", "r²SCAN relaxation of the perfect supercell, and band edges in the primitive cell, in our DFT code (144 atoms): 20 s on 32 vCPUs (AMD EPYC).", "HSE06 search for the two states' crossing in all coordinates, in our DFT code (145 atoms): 455 s on one H100.", "two points in the RPA on HSE06's orbitals in our DFT code, in the small cell, 2 runs (97 atoms): 293 to 2,296 s each on one H100."]}